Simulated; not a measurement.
{"material": "YPd₃ on InAlP₂(110)", "family": "metallic compounds on III–V and II–VI semiconductors", "design": {"semiconductor": "InAlP2", "face": "(110)", "contact": "YPd3"}, "name": "YPd₃ on InAlP₂(110)", "semiconductor": "InAlP2", "semiconductor_face": "(110)", "contact": "YPd3", "contact_structure": "relaxed from COD 1522384", "contact_space_group": "Pm-3m", "spin": "none, so any magnetic order is left out", "terminating_element": null, "segregated_element": null, "method": "Periodic cells of alternating semiconductor and contact, each with two interfaces and its own orientation of the contact, which takes the strain. The learned potential PET-MAD chose each cell's endings and arrangement. Our DFT code then relaxed all but the semiconductor's middle in r²SCAN (PAW, 480 eV). A barrier joins r²SCAN's Fermi level to the bulk's HSE06 band edges through the electrostatic potential in that middle, with spin–orbit coupling in the valence edge. It and the interface energy are means of the cell's two interfaces. The interface energy is against the bulk semiconductor and the strained contact, whose strain energy is the learned potential's, at the chemical potentials given, which are in the middle of any range that is left free, and against the pure element for any added atoms. That with no reservoir has each cell at the potentials that favour it least, of those that the two crystals allow with the difference between the two mixed elements held as given. A relaxation has settled once its forces are under 0.12 eV/Å and the next step promises under 0.03 eV, or once they are under 0.35 eV/Å and two steps have gained under 0.03 eV.", "check_against_measurements": {"summary": "This method failed its comparison with measurements on such contacts. Against 47 published barriers of cleanly laid contacts on III–V crystals, nearly all pure metals and two on an antimony-covered face, it was 0.30 eV off (root mean square), and 0.19 eV too low on average. The difference between two contacts on one crystal was 0.22 eV off, which is worse than the 0.17 eV of predicting none, though the difference between two semiconductors under one metal did beat that. These compounds, the ordered alloys and interface energies are unchecked. So these values are this method's, and aren't known to be a real contact's.", "properties": {}}, "notes": ["every interface is clean and at 0 K; the search lets the outer 3 to 4 Å of each crystal mix, which for a reactive metal can take up most or all of the contact, as that may be only 11 Å thick", "the search is short and can miss the lowest arrangement, and the barriers have no image lowering or band bending", "the k-mesh is shifted to leave out the zone's centre, so states at a band's very edge aren't sampled; a negative barrier means that the Fermi level lies in the band, and its size is rough", "VASP supplied the band edges' small steps from the k-mesh to the true extrema, and the spin–orbit shift", "the two mixed elements' chemical potentials differ as the energies of formation of InP and AlP do, or as nearly as the contact allows", "InAlP₂ is an ordered crystal, which stands for the alloy with equal parts"], "caution": "Some of these results are doubtful; see the notes after them.", "electron_barrier_eV": 1.26, "hole_barrier_eV": 0.97, "hse06_band_gap_eV": 2.23, "interface_energy_J_per_m2": -0.02, "interface_energy_with_no_reservoir_J_per_m2": 0.93, "values_are": "means over the cells", "cells_without_a_result": 0, "barrier_standard_error_eV": 0.14, "barrier_standard_error_is": "from the 0.14 eV by which such a contact's cells usually scatter", "chemical_potentials_against_the_elements_eV": {"In": -0.36, "Al": -1.1, "P": -0.36, "Y": -1.81, "Pd": -0.6}, "cells": [{"contact_face": "(110)", "contact_strains_percent": [-1.7, -2.0], "area_angstrom2": 45.7, "formula": "Al12In12P29Pd24Y10", "electron_barrier_eV": 1.26, "hole_barrier_eV": 0.97, "interface_energy_J_per_m2": -0.02, "k_mesh": [4, 4, 1], "largest_force_eV_per_angstrom": 0.095, "relaxation_settled": true, "thickest_mixed_layer_angstrom": 0.5, "contact_atoms": 34, "contact_atoms_over_3.6_angstrom_from_the_semiconductors": 19, "structure_from_the_learned_potential": {"lattice_angstrom": [[4.012, 5.692, 0.0], [-4.012, 5.692, 0.0], [-0.0, 2.414, 39.537]], "species": ["Y", "Pd", "Y", "Pd", "Pd", "Pd", "Pd", "Pd", "Pd", "Y", "Y", "P", "P", "In", "In", "P", "P", "P", "P", "Al", "Al", "In", "In", "P", "P", "Al", "P", "Al", "P", "In", "In", "P", "P", "Al", "P", "Al", "P", "In", "In", "P", "P", "Al", "P", "Al", "P", "In", "In", "P", "P", "Al", "P", "Al", "P", "P", "P", "In", "In", "Al", "Al", "P", "P", "P", "Pd", "Y", "Y", "P", "P", "Pd", "Pd", "Pd", "Pd", "Pd", "Pd", "Y", "Y", "Pd", "Pd", "Pd", "Pd", "Pd", "Pd", "Y", "Y", "Pd", "Pd", "Pd", "Pd"], "cartesian_positions_angstrom": [[0.04, 7.714, -17.861], [0.041, 4.824, -17.781], [0.04, 2.017, -17.713], [0.041, 10.57, -17.75], [1.975, 6.2, -16.367], [-1.898, 6.2, -16.365], [-2.023, 3.488, -16.292], [2.1, 3.487, -16.29], [0.036, 7.706, -14.907], [0.038, 4.628, -14.725], [0.038, 10.901, -14.662], [2.378, 7.638, -14.499], [-2.308, 7.639, -14.497], [2.01, 8.55, -12.042], [-1.994, 8.554, -12.037], [0.01, 10.112, -11.997], [0.008, 4.43, -11.975], [2.013, 6.962, -10.066], [-1.997, 6.963, -10.065], [0.008, 11.36, -10.015], [0.008, 5.674, -10.005], [2.011, 8.527, -8.051], [-2.003, 8.528, -8.049], [0.005, 10.084, -8.005], [0.005, 4.392, -8.0], [-4.012, 5.692, -6.018], [-2.006, 6.986, -6.018], [0.0, 5.692, -6.018], [2.006, 6.986, -6.018], [2.006, 2.846, -4.012], [-2.006, 2.846, -4.012], [0.0, 10.09, -4.012], [0.0, 4.398, -4.012], [-4.012, 5.692, -2.006], [-2.006, 6.986, -2.006], [0.0, 5.692, -2.006], [2.006, 6.986, -2.006], [2.006, 2.846, 0.0], [-2.006, 2.846, 0.0], [0.0, 10.09, 0.0], [0.0, 4.398, 0.0], [-4.012, 5.692, 2.006], [-2.006, 6.986, 2.006], [0.0, 5.692, 2.006], [2.006, 6.986, 2.006], [2.006, 2.846, 4.012], [-2.006, 2.846, 4.012], [0.0, 10.09, 4.012], [0.0, 4.398, 4.012], [-4.012, 5.692, 6.018], [-2.006, 6.986, 6.018], [0.0, 5.692, 6.018], [2.006, 6.986, 6.018], [-0.004, 9.999, 7.889], [-0.003, 4.329, 7.986], [2.005, 8.456, 8.136], [-2.016, 8.455, 8.136], [-0.004, 11.459, 9.686], [-0.006, 5.543, 9.999], [2.0, 6.988, 10.239], [-2.004, 6.987, 10.239], [-0.026, 9.881, 11.456], [-0.037, 4.398, 12.212], [0.027, 1.379, 12.596], [0.037, 7.363, 12.672], [2.219, 4.456, 12.731], [-2.283, 4.445, 12.745], [2.119, 8.599, 14.409], [-2.041, 8.609, 14.417], [-1.954, 5.95, 14.459], [2.039, 5.944, 14.475], [0.037, 7.291, 15.823], [0.041, 1.583, 15.871], [0.044, 10.108, 15.807], [0.041, 4.437, 15.914], [-1.97, 3.012, 17.334], [-1.962, 8.706, 17.338], [-1.966, 5.846, 17.341], [2.045, 5.846, 17.346], [0.042, 10.123, 18.769], [0.04, 4.431, 18.84], [0.04, 7.277, 18.805], [0.041, 1.583, 18.815], [2.042, 5.847, 20.284], [-1.96, 5.847, 20.284], [-1.96, 3.008, 20.277], [-1.972, 8.7, 20.279]]}, "structure_relaxed_in_r2scan": {"lattice_angstrom": [[4.012, 5.692, 0.0], [-4.012, 5.692, 0.0], [0.002, 2.425, 39.575]], "species": ["Y", "Pd", "Y", "Pd", "Pd", "Pd", "Pd", "Pd", "Pd", "Y", "Y", "P", "P", "In", "In", "P", "P", "P", "P", "Al", "Al", "In", "In", "P", "P", "Al", "P", "Al", "P", "In", "In", "P", "P", "Al", "P", "Al", "P", "In", "In", "P", "P", "Al", "P", "Al", "P", "In", "In", "P", "P", "Al", "P", "Al", "P", "P", "P", "In", "In", "Al", "Al", "P", "P", "P", "Pd", "Y", "Y", "P", "P", "Pd", "Pd", "Pd", "Pd", "Pd", "Pd", "Y", "Y", "Pd", "Pd", "Pd", "Pd", "Pd", "Pd", "Y", "Y", "Pd", "Pd", "Pd", "Pd"], "cartesian_positions_angstrom": [[0.038, 7.706, -17.913], [0.038, 4.81, -17.766], [0.038, 1.998, -17.777], [0.039, 10.537, -17.736], [1.987, 6.212, -16.384], [-1.911, 6.213, -16.382], [-1.994, 3.463, -16.262], [2.071, 3.463, -16.262], [0.038, 7.738, -14.958], [0.037, 4.69, -14.713], [0.036, 10.915, -14.648], [2.346, 7.591, -14.47], [-2.269, 7.595, -14.469], [2.025, 8.552, -12.034], [-2.014, 8.558, -12.028], [0.007, 10.106, -12.001], [0.004, 4.456, -11.979], [2.017, 6.964, -10.057], [-2.006, 6.965, -10.056], [0.006, 11.36, -10.013], [0.005, 5.687, -9.996], [2.011, 8.527, -8.043], [-2.005, 8.527, -8.042], [0.003, 10.082, -8.01], [0.003, 4.393, -8.007], [-4.012, 5.692, -6.018], [-2.006, 6.986, -6.018], [0.0, 5.692, -6.018], [2.006, 6.986, -6.018], [2.006, 2.846, -4.012], [-2.006, 2.846, -4.012], [0.0, 10.09, -4.012], [0.0, 4.398, -4.012], [-4.012, 5.692, -2.006], [-2.006, 6.986, -2.006], [0.0, 5.692, -2.006], [2.006, 6.986, -2.006], [2.006, 2.846, 0.0], [-2.006, 2.846, 0.0], [0.0, 10.09, 0.0], [0.0, 4.398, 0.0], [-4.012, 5.692, 2.006], [-2.006, 6.986, 2.006], [0.0, 5.692, 2.006], [2.006, 6.986, 2.006], [2.006, 2.846, 4.012], [-2.006, 2.846, 4.012], [0.0, 10.09, 4.012], [0.0, 4.398, 4.012], [-4.012, 5.692, 6.018], [-2.006, 6.986, 6.018], [0.0, 5.692, 6.018], [2.006, 6.986, 6.018], [-0.002, 9.998, 7.887], [-0.002, 4.34, 7.978], [2.015, 8.463, 8.127], [-2.019, 8.464, 8.127], [0.001, 11.46, 9.683], [-0.004, 5.53, 10.001], [2.007, 7.003, 10.233], [-2.005, 7.004, 10.232], [-0.03, 9.905, 11.478], [-0.034, 4.417, 12.211], [0.028, 1.392, 12.576], [0.039, 7.348, 12.61], [2.208, 4.44, 12.747], [-2.271, 4.436, 12.748], [2.1, 8.599, 14.402], [-2.02, 8.599, 14.414], [-1.953, 5.934, 14.443], [2.033, 5.934, 14.457], [0.036, 7.273, 15.838], [0.038, 1.573, 15.871], [0.041, 10.102, 15.832], [0.038, 4.42, 15.922], [-1.965, 2.989, 17.329], [-1.97, 8.682, 17.334], [-1.967, 5.846, 17.339], [2.043, 5.846, 17.341], [0.04, 10.112, 18.796], [0.039, 4.42, 18.849], [0.039, 7.262, 18.808], [0.038, 1.578, 18.828], [2.037, 5.858, 20.328], [-1.958, 5.857, 20.326], [-1.962, 2.989, 20.314], [-1.971, 8.68, 20.315]]}}], "notes_on_the_results": {"notes": ["in cell 1 the two interfaces together are rich in the semiconductor's anions, as the search could choose among a face's endings and add atoms; a real contact with fewer to draw on could have another barrier", "a negative interface energy may mean that the two crystals gain by reacting, or may come from where a free chemical potential was put in its range. The barrier is that of the arrangements found, and another search could give a different one", "the search could add or remove atoms at the chemical potentials given, as if from a reservoir, and the interface energy includes what that gained; had the two crystals been their only source, with pure elements left over or the alloy's proportions shifted, the same cells would give 0.93 J/m², or less if those elements reacted in turn"]}, "run_times": ["structure search with the learned potential PET-MAD, 3 runs (87 to 138 atoms): 365 to 632 s each on 16 vCPUs (Intel Xeon).", "r²SCAN relaxation in our DFT code (87 atoms): 187 s on 16 vCPUs (AMD EPYC).", "r²SCAN single point in our DFT code (87 atoms): 135 s on 16 vCPUs (AMD EPYC)."]}